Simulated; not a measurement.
{"formula": "K2Na4Be2O5", "space_group": "P4_2/mnm", "property": "elastic stiffness", "method": {"name": "r²SCAN, from the stresses under strains of about 1% with the atoms relaxed, at 0 K", "program": "dft", "known_error": "In our tests of r²SCAN on semiconductors and insulators without moments, the bulk modulus was typically 6% from the measured one (167 crystals), and the shear modulus 4%, mostly too high (57)."}, "notes": ["The constants are the independent ones, in Voigt's notation, with x along a and y in the plane of a and b.", "The first three moduli are a polycrystal's, as Hill's means of Reuss's and Voigt's bounds, and they give the sound speeds and the Debye temperature. The hydrostatic bulk modulus is a single crystal's, in the limit of zero pressure. The minimum conductivity is Cahill's estimate of what vibrations alone would carry in the same solid fully disordered, at high temperature, and isn't the crystal's.", "An elastically stable crystal can still have unstable vibrations.", "The remaining notes are on the crystal's structure and ground state.", "The gap in r²SCAN is typically 20 to 30% too narrow, by our tests."], "caution": "Some of these results are doubtful; see the notes after them.", "structure": {"cell": {"a": 5.923, "c": 9.948}, "sites": [["K", "4f", 0.32, 0.32, 0], ["Na", "4d", 0, 0.5, 0.25], ["Na", "4e", 0, 0, 0.2256], ["Be", "4g", 0.1873, 0.8127, 0], ["O", "2a", 0, 0, 0], ["O", "8j", 0.2257, 0.2257, 0.3619]], "relaxed_in": "r²SCAN", "starting_structure": "a calculated one from the Materials Project"}, "values": {"bulk_modulus_GPa": 60.4, "shear_modulus_GPa": 19.7, "young_modulus_GPa": 53.2, "poisson_ratio": 0.35, "elastically_stable": true, "elastic_constants_GPa": {"C11": 97.4, "C12": 54.3, "C13": 34.8, "C33": 102, "C44": 7.8, "C66": 51.8}, "density_g_per_cm3": 2.55, "hydrostatic_bulk_modulus_GPa": 60.2, "bulk_modulus_bounds_GPa": [60.2, 60.5], "shear_modulus_bounds_GPa": [14.4, 25.0], "universal_anisotropy_index": 3.7, "bulk_over_shear_modulus": 3.07, "young_moduli_along_x_y_z_GPa": [64.5, 64.5, 85.9], "linear_compressibilities_along_x_y_z_per_TPa": [5.15, 5.15, 6.3], "longitudinal_sound_speed_km_per_s": 5.83, "transverse_sound_speed_km_per_s": 2.78, "mean_sound_speed_km_per_s": 3.12, "debye_temperature_K": 391, "minimum_lattice_thermal_conductivity_W_per_m_K": 1.1}, "ground_state": {"method": "r²SCAN", "program": "dft", "energy_above_hull_meV_per_atom": 0, "magnetic_order": "none"}, "notes_on_the_results": {"notes": ["The crystal is so anisotropic that its polycrystal's shear modulus, and what follows from that, is only a rough guide."]}, "run_times": {"this_property": ["r²SCAN relaxation in a fixed cell for the elastic constants, 5 runs (26 atoms, 75 k-points): from 8 s (1 step) to 20 s (5 steps) on 16 vCPUs (AMD EPYC), summing to 74 s."]}}